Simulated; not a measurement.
{"formula": "SrY2Ag", "space_group": "P4mm", "property": "a calculation that gave no result", "of": {"calculation": "magnetocrystalline anisotropy", "settings": {"functional": "r2SCAN", "self-consistent": false}}, "method": {"name": "magnetocrystalline anisotropy, for the crystal as relaxed in r²SCAN", "program": "dft"}, "notes": ["The remaining notes are on the crystal's structure and ground state.", "r²SCAN can give a metal moments that are too large, or that the real one lacks, and can choose the wrong order."], "structure": {"cell": {"a": 3.744, "c": 9.287}, "sites": [["Sr", "1a", 0, 0, 0], ["Y", "1a", 0, 0, 0.4023], ["Y", "1b", 0.5, 0.5, 0.6579], ["Ag", "1b", 0.5, 0.5, 0.2375]], "relaxed_in": "r²SCAN", "starting_structure": "a calculated one from the Alexandria database"}, "ground_state": {"method": "r²SCAN", "program": "dft", "energy_above_hull_meV_per_atom": 85, "magnetic_order": "ferromagnetic"}, "notes_on_the_results": {"notes": ["The anisotropy is not settled, since the spins' response to spin–orbit coupling could not be solved."]}, "run_times": {"this_calculation": ["r²SCAN single point with force-theorem magnetic anisotropy, stopped by an error (4 atoms, 288 k-points, spin-polarised): 63 s on 16 vCPUs (AMD EPYC)."]}}